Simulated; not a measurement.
{"material": "amorphous SiO₂/largely crystalline HfO₂ with an oxide layer of 75% Sn and 25% Tm", "family": "dipole layers between amorphous silica and largely crystalline hafnia", "design": {"dopant": "Sn", "codopant": "Tm", "share": 25}, "added_cations_1e14_per_cm2": {"Sn": 5.44, "Tm": 1.81}, "method": "Learned potentials made this structure. NEP89 quenched the two films, and PET-MAD relaxed them, and then, with every mass set to 25 u, melted the middle of the stack at 5000 K, held it at 3200 K for 4.5 ps, cooled it to 1400 K in 9 ps and then to 100 K, and relaxed it. r²SCAN in our DFT code at 500 eV (PAW, Γ point, dipole correction) then relaxed it for up to 12 steps, towards 0.12 eV/Å. Atoms tagged 0 stayed where the potentials put them, and those tagged 2 moved as one body. The undoped stacks' and crystalline oxides' values were calculated beforehand in our DFT code, with the same PAW files. A threshold shift is the vacuum step of a blank, which is the same stack with a layer of HfO₂, less this stack's. The learned potential is poor for open 4f shells, so it melted Lu in place of Tm, and only the DFT relaxation tells the two apart. There Tm is trivalent, with its 4f electrons held in the core, so their levels are left out of the gap.", "check_against_measurements": "This method missed its check: for six elements, differences between mean shifts were 0.32 V off, where 0.25 was allowed and predicting no change gives 0.44. That supports a large change's direction, and not its size. The other quantities are unchecked. No measured shift was compared for Sn. No measured shift was compared for Tm.", "limits": "There is no silicon channel, gate metal or fixed charge, and the layer was put at the interface by hand. The potentials have no explicit long-range electrostatics. PET-MAD's energies favour large dipoles more than r²SCAN's do, so it probably exaggerates differences between layers. The slab's free faces can set its gap. The melt's height is fixed by an assumed volume for each oxide, which the added thickness mostly repeats.", "note": "This is one small glass. Its step scatters from glass to glass by 0.6 to 1.2 V, depending on the layer, so only the mean of many is a prediction. A state's shares are as our DFT code divides it among the atoms, and another division would give other shares.", "caution": "Some of these results are doubtful; see the notes after them.", "zero_of_the_shifts": "The blank only adds HfO₂ to HfO₂, which should shift nothing, yet its vacuum step lies 0.26 ± 0.05 V from that of the stack with no layer, for an unknown cause. So the zero of these shifts is unsure by about that much, and those from the blank were mostly more negative than the measured ones. This layer's mean shift is negative from the blank and positive from the stack with no layer, so the calculation doesn't show which way it moves a threshold.", "threshold_shift_of_all_cells_V": {"mean": -0.07, "standard_error": 0.075, "cells": 117, "mean_from_the_stack_with_no_layer": 0.19}, "r2SCAN": {"vacuum_step_hafnia_less_silica_eV": -0.656, "slab_gap_eV": 1.036, "highest_filled_state_shares": {"O": 0.95, "Si": 0.0, "Hf": 0.05, "Tm": 0.0, "Sn": 0.0}, "lowest_empty_state_shares": {"O": 0.52, "Si": 0.03, "Hf": 0.0, "Tm": 0.0, "Sn": 0.44}, "threshold_shift_V": -1.185, "largest_force_left_eV_per_angstrom": 0.89, "dopants": {"Sn": {"effective_coordination_number": 4.54, "oxygen_bond_angstrom": 2.007, "share_of_its_oxygens_on_Si": 0.3, "share_of_its_oxygens_on_Hf": 0.65}, "Tm": {"effective_coordination_number": 5.45, "oxygen_bond_angstrom": 2.183, "share_of_its_oxygens_on_Si": 0.5, "share_of_its_oxygens_on_Hf": 0.5}}, "Si_O_Si_bridges": 40, "oxygens_on_one_Si": 16, "O_O_bonds": 0}, "structure_from_the_learned_potentials": {"cell_angstrom": [10.5, 10.5, 29.0], "elements": "O Si O Si O O Si Si O Si O Si O O O O Si O O O O Si Si O O O Si O O O O O Si O O O O Si O O O O Si O O Si Si Si O O O Si O O Si O O O O O O Si Si O O O O O Si Si Si Si O Hf O O Hf O O O Hf Hf O O O Hf O Hf O Hf O O Hf O O O O Hf O O O O O Hf Hf O O Hf Hf O O Hf Hf O Hf O O Hf O O O O O O O O Hf O Hf O Hf O O O O O O Hf O O O Hf Hf Hf Tm O Sn O Sn O O O O O Tm O O Sn O O O Sn O Sn O O Sn", "tags": "00111000011111000101011110011001010101110110101111110011011000000000001111222222211212111121222212111111212122222222212111122221112212121111211111111111111111111111111", "positions_angstrom": [[10.264, 2.8, 5.288], [2.263, 7.018, 6.833], [5.316, 4.436, 11.618], [9.458, 0.69, 20.005], [2.409, 8.786, 10.293], [3.798, 2.827, 8.078], [10.419, 5.594, 7.328], [8.931, 3.667, 5.797], [3.517, 6.931, 5.83], [6.63, 5.319, 11.263], [7.299, 0.429, 10.358], [3.647, 2.231, 9.586], [10.222, 5.685, 12.787], [2.587, 1.005, 9.76], [2.628, 7.058, 8.413], [5.298, 7.05, 7.654], [6.586, 6.3, 8.246], [0.113, 0.722, 14.526], [7.691, 7.498, 8.311], [9.127, 6.54, 10.471], [1.378, 5.684, 6.65], [9.8, 9.475, 11.377], [4.089, 1.176, 14.285], [9.115, 2.548, 9.798], [0.493, 10.498, 10.925], [4.754, 1.205, 6.136], [3.985, 2.627, 6.473], [9.251, 8.982, 9.889], [2.168, 4.483, 15.245], [5.816, 10.239, 8.107], [1.142, 0.468, 5.919], [3.27, 0.184, 15.234], [9.658, 3.0, 8.359], [4.788, 4.585, 14.523], [2.437, 2.69, 5.925], [0.131, 9.205, 16.131], [10.167, 6.987, 8.105], [10.368, 6.646, 11.536], [5.078, 1.583, 9.922], [5.54, 1.601, 14.883], [7.506, 3.908, 5.011], [1.172, 6.409, 10.603], [5.873, 0.145, 9.707], [3.308, 9.922, 7.229], [10.19, 3.029, 12.178], [5.055, 7.336, 6.066], [1.646, 10.196, 9.822], [9.055, 7.538, 9.187], [6.388, 5.759, 9.72], [6.049, 2.824, 19.563], [5.258, 9.536, 10.733], [3.753, 4.762, 11.358], [1.452, 8.335, 6.325], [1.031, 9.946, 8.325], [2.47, 7.156, 10.006], [3.209, 3.519, 10.452], [5.306, 8.948, 5.843], [3.666, 6.267, 10.662], [4.501, 0.528, 12.832], [5.923, 6.235, 5.201], [10.247, 4.506, 8.511], [1.723, 9.815, 6.904], [6.281, 4.722, 5.772], [6.855, 5.044, 7.262], [4.933, 3.802, 5.844], [8.547, 2.899, 7.18], [9.44, 5.187, 6.107], [0.447, 2.175, 7.774], [0.943, 2.064, 6.204], [4.836, 10.209, 6.801], [3.288, 4.109, 14.173], [8.794, 3.022, 11.334], [9.902, 3.818, 15.153], [9.128, 9.708, 14.875], [0.659, 6.331, 23.926], [0.654, 8.773, 23.987], [9.409, 2.385, 23.564], [2.405, 6.38, 21.967], [4.155, 6.33, 23.924], [2.406, 1.133, 21.983], [2.405, 7.626, 23.556], [6.038, 0.827, 19.592], [9.585, 10.16, 18.721], [9.406, 9.105, 22.174], [7.931, 2.163, 12.453], [5.908, 2.385, 23.565], [4.127, 0.072, 20.221], [5.82, 6.953, 19.784], [7.097, 3.338, 16.85], [2.231, 6.351, 19.797], [5.903, 6.384, 21.966], [0.776, 7.617, 19.323], [0.658, 4.968, 22.449], [2.406, 3.851, 22.167], [7.657, 8.773, 23.989], [0.657, 3.53, 23.983], [9.367, 2.247, 19.617], [9.406, 7.629, 23.557], [0.556, 0.359, 20.459], [7.708, 9.645, 16.388], [7.886, 4.88, 20.237], [3.852, 7.756, 19.562], [4.148, 5.301, 20.314], [9.409, 6.196, 19.606], [4.156, 10.22, 22.465], [8.856, 10.016, 12.594], [9.409, 6.381, 21.97], [8.091, 8.98, 18.296], [7.658, 10.221, 22.467], [5.908, 3.856, 22.17], [7.658, 1.088, 23.942], [2.407, 2.383, 23.565], [0.656, 10.22, 22.466], [9.41, 3.851, 22.165], [7.66, 4.967, 22.446], [0.66, 1.086, 23.942], [4.154, 8.771, 23.985], [8.052, 3.415, 18.719], [4.158, 1.085, 23.94], [9.511, 4.7, 18.143], [2.35, 10.493, 18.243], [2.718, 8.24, 17.016], [1.113, 2.359, 17.106], [5.908, 9.109, 22.177], [7.66, 3.53, 23.98], [5.907, 1.137, 21.983], [5.906, 7.627, 23.556], [8.692, 7.724, 14.434], [5.862, 4.938, 16.124], [7.515, 5.346, 14.721], [4.156, 4.967, 22.448], [2.405, 9.106, 22.174], [5.121, 0.529, 17.729], [9.407, 1.132, 21.984], [7.785, 7.524, 19.907], [7.655, 6.333, 23.92], [7.838, 0.032, 20.382], [2.363, 1.125, 19.841], [0.624, 5.234, 20.408], [3.015, 2.868, 19.487], [4.156, 3.528, 23.981], [0.929, 4.242, 16.733], [0.82, 7.628, 17.232], [3.957, 9.267, 18.14], [6.782, 0.372, 12.398], [10.498, 8.175, 12.068], [9.528, 2.274, 13.919], [0.275, 6.216, 15.938], [9.444, 5.751, 14.578], [8.14, 1.096, 14.895], [3.21, 2.496, 13.973], [6.192, 9.05, 13.506], [1.896, 5.607, 17.976], [6.708, 6.592, 12.238], [1.488, 0.496, 16.232], [7.517, 1.203, 18.206], [9.239, 7.424, 17.855], [4.266, 8.976, 12.465], [7.939, 4.383, 11.273], [2.929, 4.806, 12.735], [5.725, 6.948, 15.81], [6.706, 1.236, 16.398], [4.311, 3.935, 16.982], [4.543, 3.964, 18.871], [5.907, 5.598, 18.34], [5.996, 8.835, 18.774], [6.712, 7.232, 14.131]]}, "structure_after_r2SCAN": {"cell_angstrom": [10.5, 10.5, 29.0], "elements": "O Si O Si O O Si Si O Si O Si O O O O Si O O O O Si Si O O O Si O O O O O Si O O O O Si O O O O Si O O Si Si Si O O O Si O O Si O O O O O O Si Si O O O O O Si Si Si Si O Hf O O Hf O O O Hf Hf O O O Hf O Hf O Hf O O Hf O O O O Hf O O O O O Hf Hf O O Hf Hf O O Hf Hf O Hf O O Hf O O O O O O O O Hf O Hf O Hf O O O O O O Hf O O O Hf Hf Hf Tm O Sn O Sn O O O O O Tm O O Sn O O O Sn O Sn O O Sn", "tags": "00111000011111000101011110011001010101110110101111110011011000000000001111222222211212111121222212111111212122222222212111122221112212121111211111111111111111111111111", "positions_angstrom": [[10.264, 2.8, 5.288], [2.263, 7.018, 6.833], [5.274, 4.33, 11.488], [9.726, 0.135, 19.617], [2.334, 8.816, 10.338], [3.798, 2.827, 8.078], [10.419, 5.594, 7.328], [8.931, 3.667, 5.797], [3.517, 6.931, 5.83], [6.595, 5.2, 11.209], [6.973, 0.037, 10.602], [3.571, 2.227, 9.565], [10.348, 5.477, 12.591], [2.419, 1.103, 9.751], [2.628, 7.058, 8.413], [5.298, 7.05, 7.654], [6.586, 6.3, 8.246], [0.188, 0.421, 14.404], [7.691, 7.498, 8.311], [9.124, 6.519, 10.445], [1.378, 5.684, 6.65], [9.848, 9.366, 11.331], [4.077, 0.69, 13.806], [9.08, 2.528, 9.784], [0.442, 10.495, 10.938], [4.754, 1.205, 6.136], [3.985, 2.627, 6.473], [9.252, 8.965, 9.856], [2.275, 3.473, 15.014], [5.816, 10.239, 8.107], [1.142, 0.468, 5.919], [3.163, -0.023, 14.851], [9.658, 3.0, 8.359], [4.862, 4.192, 14.358], [2.437, 2.69, 5.925], [0.395, 8.705, 15.79], [10.167, 6.987, 8.105], [10.43, 6.539, 11.438], [4.874, 1.348, 9.998], [5.586, 1.002, 14.42], [7.506, 3.908, 5.011], [1.229, 6.316, 10.482], [5.677, -0.072, 9.715], [3.308, 9.922, 7.229], [10.241, 2.898, 12.135], [5.055, 7.336, 6.066], [1.59, 10.229, 9.828], [9.057, 7.524, 9.162], [6.36, 5.777, 9.725], [6.308, 2.208, 19.209], [5.035, 8.902, 10.071], [3.716, 4.741, 11.347], [1.452, 8.335, 6.325], [1.031, 9.946, 8.325], [2.455, 7.227, 9.988], [3.157, 3.617, 10.327], [5.306, 8.948, 5.843], [3.692, 6.482, 10.898], [4.464, -0.26, 12.475], [5.923, 6.235, 5.201], [10.247, 4.506, 8.511], [1.723, 9.815, 6.904], [6.281, 4.722, 5.772], [6.855, 5.044, 7.262], [4.933, 3.802, 5.844], [8.547, 2.899, 7.18], [9.44, 5.187, 6.107], [0.447, 2.175, 7.774], [0.943, 2.064, 6.204], [4.836, 10.209, 6.801], [3.423, 3.604, 13.915], [8.842, 2.994, 11.328], [9.946, 3.431, 15.019], [9.336, 9.283, 14.689], [0.92, 5.74, 23.542], [0.915, 8.181, 23.603], [9.669, 1.794, 23.18], [2.666, 5.789, 21.583], [4.415, 5.738, 23.54], [2.667, 0.541, 21.599], [2.666, 7.035, 23.172], [6.292, 0.177, 19.255], [9.872, 9.698, 18.25], [9.666, 8.514, 21.79], [7.977, 2.094, 12.393], [6.168, 1.793, 23.181], [4.375, -0.484, 19.842], [6.072, 6.423, 19.472], [7.266, 2.861, 16.465], [2.49, 5.8, 19.454], [6.163, 5.793, 21.582], [1.115, 7.124, 18.979], [0.919, 4.376, 22.065], [2.666, 3.259, 21.784], [7.917, 8.182, 23.605], [0.917, 2.938, 23.599], [9.519, 1.7, 19.297], [9.666, 7.037, 23.173], [0.805, -0.206, 20.064], [7.893, 8.944, 16.031], [8.117, 4.321, 19.856], [4.137, 7.19, 19.166], [4.413, 4.762, 19.954], [9.648, 5.645, 19.272], [4.417, 9.628, 22.081], [8.891, 9.812, 12.553], [9.669, 5.789, 21.586], [8.356, 8.475, 17.987], [7.918, 9.629, 22.083], [6.168, 3.264, 21.786], [7.918, 0.496, 23.558], [2.667, 1.791, 23.181], [0.917, 9.628, 22.082], [9.67, 3.259, 21.782], [7.92, 4.376, 22.062], [0.92, 0.494, 23.558], [4.415, 8.18, 23.601], [8.259, 2.852, 18.38], [4.418, 0.494, 23.556], [9.713, 4.168, 17.781], [2.603, 9.902, 17.909], [3.004, 7.718, 16.6], [1.158, 1.874, 17.162], [6.168, 8.518, 21.794], [7.92, 2.938, 23.596], [6.167, 0.545, 21.599], [6.166, 7.036, 23.172], [8.893, 7.337, 14.11], [5.997, 4.493, 15.939], [7.651, 5.058, 14.561], [4.416, 4.375, 22.064], [2.666, 8.514, 21.79], [5.263, 0.035, 17.317], [9.668, 0.54, 21.6], [8.024, 6.974, 19.532], [7.915, 5.741, 23.536], [8.14, -0.59, 19.969], [2.606, 0.569, 19.496], [0.87, 4.679, 20.007], [3.255, 2.325, 19.229], [4.416, 2.937, 23.597], [1.05, 3.706, 16.57], [1.116, 7.141, 16.911], [4.218, 8.705, 17.77], [6.925, 0.294, 12.679], [10.604, 8.069, 11.973], [9.608, 1.924, 13.793], [0.605, 5.726, 15.584], [9.618, 5.358, 14.394], [8.15, 0.649, 14.667], [3.59, 2.12, 13.186], [6.228, 8.671, 13.409], [2.142, 5.093, 17.605], [6.45, 6.483, 12.237], [1.548, 0.095, 16.13], [7.691, 0.618, 17.799], [9.527, 6.904, 17.537], [5.023, 8.361, 11.907], [7.937, 4.351, 11.284], [2.945, 4.67, 12.73], [5.806, 6.579, 15.777], [6.683, 0.893, 16.117], [4.594, 3.21, 16.712], [4.784, 3.363, 18.606], [6.132, 5.036, 18.018], [6.265, 8.45, 18.538], [6.927, 6.973, 14.255]]}, "notes_on_the_results": {"known_limit": "Where our DFT code holds a lanthanide's 4f shell in the core, it uses pslibrary's PAW files with an added f projector. That projector was set by agreement with VASP, so a repeat in VASP isn't wholly independent. "}, "run_times": ["melt and quench of 2 cells with the learned potential PET-MAD, 64 runs (167 atoms): 2,134 to 5,450 s each on 4 vCPUs (AMD EPYC, Intel Xeon).", "r²SCAN relaxation in our DFT code, 127 runs (167 atoms): 148 to 1,973 s each on 16 vCPUs (AMD EPYC, Intel Xeon).", "HSE06 single point in our DFT code, 4 runs (167 atoms): 492 to 807 s each on 16 vCPUs (AMD EPYC)."]}